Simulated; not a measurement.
{"formula": "Ti3NbAl2", "space_group": "P-3m1", "property": "magnetic ground state among collinear orders", "method": {"name": "r²SCAN", "program": "dft", "known_error": "On metals with no moment on V to Ni or in an f shell in our tests, it told rightly whether a magnet has a net moment or is an antiferromagnet in 4 of 7, gave moments to 7 of 18 that have no magnetic order, and made weak magnets' moments several times too large. Its competing phases and elements may have used any of our builds. Put on one zero, their energies agreed within 0.13 meV per atom in nine of ten, but about one magnetic run in fifty ended in another state."}, "notes": ["The moments are spins alone, and a site's is that within a sphere whose radius is about 0.4 of its atom's shortest bond.", "A label such as Ti1 counts that element's sites, in the structure's order."], "caution": "Some of these results are doubtful; see the notes after them.", "values": {"magnetic_order": "ferromagnetic", "kind_of_order_is_decided_in_this_method": false, "net_moment_μB_per_formula_unit": 0.11, "magnetisation_T": 0.013, "site_moments_μB": {"Ti1": 0.08, "Nb": -0.03}, "spin_polarisation_at_fermi_level_percent": -9, "list_of_orders": [{"order": "weak moments", "energy_meV_per_magnetic_atom": 0}, {"order": "no moments", "energy_meV_per_magnetic_atom": 1.9}]}, "structure": {"cell": {"a": 4.58, "c": 5.472}, "sites": [["Ti", "1a", 0, 0, 0], ["Ti", "2d", "1/3", "2/3", 0.2724], ["Nb", "1b", 0, 0, 0.5], ["Al", "2d", "1/3", "2/3", 0.7667]], "relaxed_in": "r²SCAN", "starting_structure": "a calculated one from the Materials Project"}, "ground_state": {"method": "r²SCAN", "program": "dft", "energy_above_hull_meV_per_atom": 1}, "notes_on_the_results": {"notes": ["By their coarse meshes of k-points, the list's energies can be several meV off.", "The polarisation is averaged over about 0.1 eV, and is negative since it favours the minority spin.", "The magnetic order is undecided, since the lowest states are too close to rank with confidence. The values are for one of them. DFT often gives a metal weak moments that the real one lacks, so this one's may not be real.", "No state is clearly lower than this one, of those found from ten collinear starts. The list's distances and energies, per magnetic atom, are from rougher runs with fewer k-points, on the structure relaxed from parallel spins. With the full k-points, and relaxed only where that promised a gain, the best other state, which has no moments, lies 0.3 meV per magnetic atom higher. One rougher run, whose opposed spins are slight within the atomic spheres, ended 0.4 meV per magnetic atom above parallel spins, and isn't counted among the other states. The atoms that count as magnetic here are 1/3 of the Ti."]}}